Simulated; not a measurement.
{"formula": "CaYSn2", "space_group": "Pmc2_1", "property": "Mössbauer parameters", "of": {"nucleus": "119Sn"}, "method": {"name": "r²SCAN", "program": "dft", "known_error": "In our tests its isomer shifts missed 27 measured ones by 0.12 mm/s on average, and its splittings were typically a quarter off, and too large for tin(II)."}, "notes": ["The parameters are for atoms at rest. Velocities are for the γ ray of 23.87 keV. The splitting has the sign of eQVzz, for the excited level's tabulated quadrupole moment Q of −132 mb (Stone, IAEA, INDC(NDS)-0833, 2021). A site's number counts its element's sites in the structure's order.", "The isomer shift is against CaSnO₃ or SnO₂, from the density at the nucleus by a straight line that is fitted to the measured shifts of 27 sites. How well it ranks similar crystals hasn't been tested.", "Spin–orbit coupling is left out, which can move the gradients at and beside Sn. In our tests it moved some heavy elements' by next to nothing, and Bi's in Bi₂Se₃ by over half."], "structure": {"cell": {"a": 4.272, "b": 6.194, "c": 8.657}, "sites": [["Ca", "2a", 0, 0.1227, 0], ["Y", "2b", 0.5, 0.3681, 0.3625], ["Sn", "2a", 0, 0.4118, 0.6356], ["Sn", "2b", 0.5, 0.1123, 0.7245]], "relaxed_in": "r²SCAN", "starting_structure": "a calculated one from the Alexandria database"}, "values": {"sites": {"Sn1": {"isomer_shift_mm_per_s": 1.91, "quadrupole_splitting_mm_per_s": 1.21, "Vzz_1e21_V_per_m2": -14.3, "asymmetry": 0.34, "Vzz_axis": "at 89° to its shortest bond (to Sn)"}, "Sn2": {"isomer_shift_mm_per_s": 1.95, "quadrupole_splitting_mm_per_s": 1.47, "Vzz_1e21_V_per_m2": -17.1, "asymmetry": 0.47, "Vzz_axis": "at 89° to its shortest bond (to Sn)"}}, "mean_isomer_shift_mm_per_s": 1.93}, "ground_state": {"method": "r²SCAN", "program": "dft", "energy_above_hull_meV_per_atom": 59, "magnetic_order": "none"}, "notes_on_the_results": {"notes": ["By Löwdin's projections, Sn1's valence shell holds 1.37 s and 3.09 p electrons, of which the p orbital along the axis of Vzz holds 1.18 electrons, and the two across it 0.96 each on average; Sn2's valence shell holds 1.40 s and 3.13 p electrons, of which the p orbital along the axis of Vzz holds 1.23 electrons, and the two across it 0.95 each on average. These counts move charge from anions to cations, so they compare only between sites with like neighbours, and to about 0.03 electron. In our tests such counts followed large changes of a gradient, but not always those of about 10%. In a few test crystals an s electron was worth about +3.6 mm/s of shift, and a p electron −0.4."]}, "run_times": {"this_property": ["r²SCAN single point with electric field gradients, 2 runs (8 atoms): 18 s (1,760 k-points) and 28 s (864 k-points) on 16 vCPUs.", "r²SCAN single point (8 atoms, 384 k-points): 36 s on 4 vCPUs (Intel Xeon).", "Together these used 15 vCPU-minutes."]}}